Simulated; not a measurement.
{"formula": "Cs3Cd2GeCl9", "space_group": "P-3m1", "property": "Bader charges", "method": {"name": "r²SCAN+rVV10, with Bader's analysis of the density", "program": "our DFT code", "known_error": "In our tests on over 100 crystals, our DFT code's and VASP's mean charges of an element differed by 0.01 e in the median, and by about 0.3 e at most, in perchlorates, where our DFT code's match a calculation with all the electrons."}, "notes": ["A Bader charge is not an oxidation state: in a salt it's usually smaller, and in an alloy it also counts how the atoms share the space.", "Our own script averages the atoms' charges, and gives any maximum of the density on a bond between two like atoms of a non-metal or metalloid to those atoms.", "The remaining notes are on the crystal's structure and ground state.", "The gap of a halide in r²SCAN+rVV10 is typically 25 to 35% too narrow, by our tests."], "values": {"mean_charges_e": {"Cs": 0.88, "Cd": 1.22, "Ge": 1.22, "Cl": -0.7}, "mean_basin_volumes_Å3": {"Cs": 36.9, "Cd": 15.5, "Ge": 15.4, "Cl": 30.2}}, "structure": {"cell": {"a": 7.394, "c": 9.053}, "sites": [["Cs", "1a", 0, 0, 0], ["Cs", "2d", "1/3", "2/3", 0.333], ["Cd", "2d", "1/3", "2/3", 0.8339], ["Ge", "1b", 0, 0, 0.5], ["Cl", "3e", 0.5, 0, 0], ["Cl", "6i", 0.167, 0.833, 0.667]], "relaxed_in": "r²SCAN+rVV10", "starting_structure": "a calculated one from the Alexandria database"}, "ground_state": {"method": "r²SCAN+rVV10", "program": "our DFT code", "energy_above_hull_meV_per_atom": 8, "magnetic_order": "none"}, "run_times": {"this_property": ["Our DFT code, r²SCAN+rVV10 single point with Bader charges (15 atoms, 100 k-points): 28 s on 4 vCPUs (Intel Xeon)."]}}